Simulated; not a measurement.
{"formula": "LiIrIn2", "space_group": "Fm-3m", "property": "relaxed structure and formation energy", "method": {"name": "r²SCAN", "program": "dft", "known_error": "On alloys and other crystals with few anions or none in our tests, it missed measured formation enthalpies by 0.05 eV per atom and volumes by 1.5% on average. Its competing phases and elements may have used one too. Put on one zero, their energies agreed within 0.13 meV per atom in nine of ten, but about one magnetic run in fifty ended in another state."}, "notes": ["A learned potential took the relaxation's first steps, and DFT finished it. No distortion of lower symmetry was looked for, except any that an order of spins or orbitals brings, so the crystal may be unstable against one.", "The values with spin–orbit coupling rest on a further run, with no atom moved. All the others leave it out.", "The hull is built from a list of measured and predicted phases of these elements, in the same method. Most of those were relaxed by a learned potential and then loosely by DFT, which in a few left the potential's cell as it was.", "In our tests the cohesive energies of 22 transition metals missed by 0.4 eV per atom on average, and a compound carries its elements' errors in proportion.", "The states at the Fermi level are averaged over about 0.1 eV.", "The formation energy is relative to bcc Li, fcc Ir and tetragonal In.", "Our list of phases has no other structure of this formula, so none was compared."], "structure": {"cell": {"a": 6.479}, "sites": [["Li", "4a", 0, 0, 0], ["Ir", "4b", 0.5, 0.5, 0.5], ["In", "8c", 0.25, 0.25, 0.25]], "relaxed_in": "r²SCAN", "before_relaxation": {"source": "a measured one from the Crystallography Open Database", "space_group": "Fm-3m", "cell": {"a": 6.464}, "sites": [["Li", "4a", 0, 0, 0], ["Ir", "4b", 0.5, 0.5, 0.5], ["In", "8c", 0.25, 0.25, 0.25]]}}, "values": {"formation_energy_eV_per_atom": -0.404, "energy_above_hull_meV_per_atom": 0, "cohesive_energy_eV_per_atom": 3.78, "band_gap_eV": 0.0, "states_at_fermi_level_per_eV_per_atom": 0.35, "unenhanced_sommerfeld_coefficient_mJ_per_K2_per_mol_of_atoms": 0.82, "density_g_per_cm3": 10.47, "volume_Å3_per_atom": 17.0, "magnetic_order": "none", "formation_energy_with_spin_orbit_eV_per_atom": -0.397, "band_gap_with_spin_orbit_eV": 0.0, "states_at_fermi_level_with_spin_orbit_per_eV_per_atom": 0.36, "dimensions_of_bonding": 3, "is_polar": false, "nearest_neighbours_Å": {"Ir–In": 2.81, "Li–In": 2.81}, "neighbours": {"Li": "8 In at 2.81 Å and 6 Ir at 3.24 Å", "Ir": "8 In at 2.81 Å and 6 Li at 3.24 Å", "In": "4 Ir at 2.81 Å, 4 Li at 2.81 Å and 6 In at 3.24 Å"}, "lowest_mixture_of_other_formulas": [{"formula": "Li3Ir2In4", "space_group": "P-3m1", "share_of_atoms": 0.562, "formation_energy_eV_per_atom": -0.394, "structure_is_from": "Alexandria"}, {"formula": "LiIr2In4", "space_group": "R-3m", "share_of_atoms": 0.438, "formation_energy_eV_per_atom": -0.376, "structure_is_by_analogy": true}], "energy_above_that_mixture_meV_per_atom": -18}, "measured": ["Measured at an unlisted temperature: a = 6.464 Å (Czybulka et al., Journal of the Less-Common Metals 161, 303, 1990; COD 1527270). The relaxed volume is 0.7% larger.", "Measured: volume 16.88 Å³/atom (diffraction)."], "notes_on_the_results": {"notes": ["The relaxed crystal is itself among the listed phases, one from the Materials Project, and the Materials Project or the COD lists a sample in its space group.", "No lower state came from starting with parallel or opposed spins."]}, "run_times": {"relaxation_and_ground_state": ["r²SCAN single point, 6 runs: from 5 s (4 atoms, 8×8×8 k-mesh, spin-polarised, light settings) to 8 s (8 atoms, 256 k-points, spin-polarised, light settings) on 4 vCPUs (AMD EPYC), summing to 38 s.", "r²SCAN relaxation, 2 runs (4 atoms): 5 s (8×8×8 k-mesh, 4 steps) and 12 s (15×15×15 k-mesh, 3 steps) on 4 vCPUs (AMD EPYC).", "r²SCAN single point with band energies (4 atoms, 9×9×9 k-mesh, bands at 108 k-points): 6 s on 4 vCPUs (AMD EPYC).", "r²SCAN single point with density of states (4 atoms, 2,000 k-points): 7 s on 4 vCPUs (AMD EPYC).", "r²SCAN+SOC single point with density of states (4 atoms, 2,000 k-points): 6 s on 16 vCPUs (AMD EPYC).", "Together these used 6.1 vCPU-minutes."]}}